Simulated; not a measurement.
{"formula": "MnPd9Ag2", "space_group": "P4/mmm", "property": "relaxed structure and formation energy", "method": {"name": "r²SCAN", "program": "dft", "known_error": "On magnetic metals in our tests, it missed measured formation enthalpies by 0.08 eV per atom and volumes by 2% on average. Its competing phases and elements may have used any of our builds. Put on one zero, their energies agreed within 0.13 meV per atom in nine of ten, but about one magnetic run in fifty ended in another state."}, "notes": ["A learned potential took the relaxation's first steps, and DFT finished it. No distortion of lower symmetry was looked for, except any that an order of spins or orbitals brings, so the crystal may be unstable against one.", "The hull is built from a list of measured and predicted phases of these elements, in the same method. Most of those were relaxed by a learned potential and then loosely by DFT, which in a few left the potential's cell as it was.", "In our tests the cohesive energies of 22 transition metals missed by 0.4 eV per atom on average, and a compound carries its elements' errors in proportion.", "The states at the Fermi level are averaged over about 0.1 eV.", "A label such as Pd1 counts that element's sites, in the structure's order.", "The formation energy is relative to antiferromagnetic δ-Mn (lower in r²SCAN than its usual form), fcc Pd (ferromagnetic in r²SCAN, unlike the real metal; the moments lower that metal by about 10 meV per Pd atom) and fcc Ag.", "Our list of phases has no other structure of this formula, so none was compared.", "r²SCAN can give a metal moments that are too large, or that the real one lacks, and can choose the wrong order."], "structure": {"cell": {"a": 3.936, "c": 11.813}, "sites": [["Mn", "1a", 0, 0, 0], ["Pd", "1c", 0.5, 0.5, 0], ["Pd", "2e", 0, 0.5, 0.5], ["Pd", "2h", 0.5, 0.5, 0.3304], ["Pd", "4i", 0, 0.5, 0.1617], ["Ag", "2g", 0, 0, 0.3317]], "relaxed_in": "r²SCAN", "before_relaxation": {"source": "a calculated one from the Alexandria database", "space_group": "P4/mmm", "cell": {"a": 3.972, "c": 11.899}, "sites": [["Mn", "1a", 0, 0, 0], ["Pd", "1c", 0.5, 0.5, 0], ["Pd", "2e", 0, 0.5, 0.5], ["Pd", "2h", 0.5, 0.5, 0.3299], ["Pd", "4i", 0, 0.5, 0.1605], ["Ag", "2g", 0, 0, 0.3312]]}}, "values": {"formation_energy_eV_per_atom": -0.146, "energy_above_hull_meV_per_atom": 12, "cohesive_energy_eV_per_atom": 3.97, "band_gap_eV": 0.0, "states_at_fermi_level_per_eV_per_atom": 0.85, "unenhanced_sommerfeld_coefficient_mJ_per_K2_per_mol_of_atoms": 1.99, "density_g_per_cm3": 11.15, "volume_Å3_per_atom": 15.25, "magnetic_order": "ferromagnetic", "kind_of_order_is_decided_in_this_method": true, "net_moment_μB_per_formula_unit": 6.26, "dimensions_of_bonding": 3, "is_polar": false, "nearest_neighbours_Å": {"Mn–Pd": 2.74, "Pd–Pd": 2.74, "Pd–Ag": 2.78}, "neighbours": {"Mn": "12 Pd (8 at 2.74 and 4 at 2.78 Å) [cuboctahedron]", "Pd1": "8 Pd at 2.74 Å and 4 Mn at 2.78 Å [cuboctahedron]", "Pd2": "8 Pd (4 at 2.78 and 4 at 2.81 Å) and 4 Ag at 2.80 Å [cuboctahedron]", "Pd3": "4 Ag at 2.78 Å and 8 Pd (4 at 2.80 and 4 at 2.81 Å) [cuboctahedron]", "Pd4": "2 Mn at 2.74 Å, 8 Pd (2 at 2.74, 4 at 2.78 and 2 at 2.80 Å) and 2 Ag at 2.81 Å [cuboctahedron]", "Ag": "12 Pd (4 at 2.78, 4 at 2.80 and 4 at 2.81 Å) [cuboctahedron]"}, "shortest_distances_of_other_pairs_Å": {"Mn–Ag": 3.92, "Mn–Mn": 3.94, "Ag–Ag": 3.94}, "lowest_mixture_of_other_formulas": [{"formula": "MnPd7", "space_group": "Fm-3m", "share_of_atoms": 0.667, "formation_energy_eV_per_atom": -0.198, "structure_is_from": "OQMD"}, {"formula": "PdAg", "space_group": "R-3m", "share_of_atoms": 0.333, "formation_energy_eV_per_atom": -0.076, "structure_is_from": "the Materials Project"}], "energy_above_that_mixture_meV_per_atom": 12}, "run_times": {"relaxation_and_ground_state": ["The learned potential PET-OMat, first guess at the structure, which DFT may not use (12 atoms): 11 s on 4 vCPUs (AMD EPYC).", "r²SCAN single point, 7 runs (12 atoms, spin-polarised): from 14 s (50 k-points) to 31 s (256 k-points, light settings) on 4 vCPUs (AMD EPYC), summing to 2.7 min.", "r²SCAN single point, 10 runs (spin-polarised): from 14 s (24 atoms, 100 k-points, light settings) to 2.3 min (48 atoms, 162 k-points) on 16 vCPUs (AMD EPYC), summing to 6.7 min.", "r²SCAN relaxation (12 atoms, 196 k-points, spin-polarised, 4 steps): 14 s on 16 vCPUs (AMD EPYC).", "r²SCAN single point with band energies (12 atoms, 648 k-points, bands at 126 k-points, spin-polarised): 31 s on 16 vCPUs (AMD EPYC).", "Together these used 2.2 vCPU-hours."]}}